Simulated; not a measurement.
{"formula": "Sb2Te3", "space_group": "R-3m", "property": "sound speeds, the Debye temperature, and rough estimates of the thermal conductivity", "method": {"name": "Christoffel's equation for sound, starting from the crystal as relaxed in optB88-vdW", "program": "VASP 6.6.1", "run_in": "optB88-vdW", "by_quantity": ["Debye temperature, longitudinal speed of sound, transverse speed of sound: optB88-vdW, from the elastic constants"], "in_general": "The elastic constants, from strained cells in the ground state's own method, give the speeds and the Debye temperature. Cahill's model gives the conductivity of a glass, and Slack's formula a rough one for the crystal, with no scattering calculated and the anharmonicity guessed from Poisson's ratio. In our test on 51 measured crystals, with r²SCAN's elastic constants, Slack's was typically off by a factor of 2.6, either way. The ground state's own program gives the stresses. Our own scripts fit the elastic constants to them, and apply the published formulas."}, "structure": {"cell": {"a": 4.347, "c": 31.195}, "sites": [["Sb", "6c", 0, 0, 0.3975], ["Te", "3a", 0, 0, 0], ["Te", "6c", 0, 0, 0.2143]], "relaxed_in": "optB88-vdW", "starting_structure": "a measured one from the Crystallography Open Database"}, "values": {"longitudinal_sound_speed_of_a_polycrystal_in_km/s": 2.89, "shear_sound_speed_of_a_polycrystal_in_km/s": 1.71, "Debye_mean_of_the_sound_speeds_in_km/s": 1.82, "highest_sound_speed_in_any_direction_in_km/s": 3.53, "lowest_sound_speed_in_any_direction_in_km/s": 1.34, "acoustic_impedance_of_a_polycrystal_in_MRayl": 17.7, "Debye_temperature_from_the_elastic_constants_in_K": 167, "least_lattice_thermal_conductivity_at_300_K_by_Cahill's_model_in_W/(m_K)": 0.33, "lattice_thermal_conductivity_at_300_K_by_Slack's_formula_in_W/(m_K)": 3.5}, "notes_on_the_results": {"notes": ["Sound, from the elastic constants by VASP's optB88-vdW: in a polycrystal 2.89 km/s lengthwise and 1.71 in shear, from a bulk modulus of 27.3 GPa, a shear modulus of 17.8 GPa and a density of 6.11 g/cm³. Its acoustic impedance is 17.7 MRayl.", "The three waves' speeds in km/s are 3.32, 2.32 and 1.39 along a; 2.16, 1.78 and 1.78 along c. Over all directions they range from 1.34 to 3.53.", "Debye temperature: 167 K, from a mean speed of 1.82 km/s, which is over the single crystal's directions and weights the slowest waves most.", "Cahill's model gives 0.33 W/(m K) at 300 K for the conductivity that its lattice would have as a glass, which is roughly the least that it could have.", "Slack's formula gives 3.5 W/(m K) at 300 K, for 5 atoms in the primitive cell and a Grüneisen parameter of 1.42, which is only guessed from Poisson's ratio, 0.23. No scattering of phonons was calculated."]}, "run_times": {"this_calculation": ["The learned potential PET-OMat, finite-difference Hessian to precondition DFT's relaxation, 5 runs (5 atoms): 7 to 10 s each on 4 vCPUs, summing to 42 s.", "VASP, optB88-vdW relaxation in a fixed cell for the elastic constants, 5 runs (5 atoms, 16×16×16 k-mesh): from 10 min (3 steps) to 66 min (4 steps) on 16 vCPUs, summing to 3.5 h.", "VASP, optB88-vdW single point for the elastic constants (5 atoms, 16×16×16 k-mesh): 4.6 min on 16 vCPUs (Intel Xeon).", "Together these used 58 vCPU-hours."]}}